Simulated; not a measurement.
{"formula": "Ga4SnSe7", "space_group": "Pc", "property": "relaxed structure and ground state", "method": {"name": "vdW-DF2", "program": "VASP 6.6.1", "in_general": "The crystal is relaxed with density functional theory in VASP, a plane-wave PAW code, using vdW-DF2, a nonlocal van der Waals functional, with spin. DFT starts from a learned potential's guess (PET-MAD or PET-OMat) where that lies near the starting structure, and from the starting structure too where the guess goes far. A few collinear magnetic orders are tried wherever a moment survives, and the relaxation keeps the starting symmetry unless such an order lowers it. All this is at 0 K, for perfectly ordered crystals, without zero-point energy, spin–orbit coupling or a Hubbard U. VASP gives the energies, forces and stresses, and our own optimiser moves the atoms and the cell, with the stress corrected for the finite cutoff."}, "structure": {"cell": {"a": 7.948, "b": 6.996, "c": 13.664, "beta": 106.74}, "sites": [["Ga", "2a", 0, 0.0617, 0], ["Ga", "2a", 0.2513, 0.4265, 0.5079], ["Ga", "2a", 0.3733, 0.2448, 0.2433], ["Ga", "2a", 0.5049, 0.0727, 0.0021], ["Sn", "2a", 0.85, 0.3558, 0.2025], ["Se", "2a", 0.0938, 0.0545, 0.1938], ["Se", "2a", 0.2121, 0.2427, 0.9222], ["Se", "2a", 0.3781, 0.4194, 0.6939], ["Se", "2a", 0.4882, 0.268, 0.4388], ["Se", "2a", 0.6065, 0.0478, 0.1953], ["Se", "2a", 0.7311, 0.2662, 0.955], ["Se", "2a", 0.9558, 0.2768, 0.4386]], "relaxed_in": "vdW-DF2", "starting_structure": "a measured one from the Crystallography Open Database", "before_relaxation": {"space_group": "Pc", "cell": {"a": 7.577, "b": 6.666, "c": 13.023, "beta": 106.68}, "sites": [["Ga", "2a", 0, 0.0616, 0], ["Ga", "2a", 0.2491, 0.4235, 0.5075], ["Ga", "2a", 0.3723, 0.2482, 0.2421], ["Ga", "2a", 0.5039, 0.0732, 0.0023], ["Sn", "2a", 0.8464, 0.3718, 0.1912], ["Se", "2a", 0.09, 0.0601, 0.1941], ["Se", "2a", 0.2121, 0.2449, 0.9241], ["Se", "2a", 0.3688, 0.412, 0.6948], ["Se", "2a", 0.4854, 0.2689, 0.439], ["Se", "2a", 0.6092, 0.056, 0.1958], ["Se", "2a", 0.7288, 0.2666, 0.9505], ["Se", "2a", 0.9546, 0.2755, 0.4351]]}}, "values": {"volume_Å3_per_atom": 30.32, "density_g_per_cm3": 4.34, "formation_energy_eV_per_atom": -0.558, "band_gap_eV": 1.13, "least_direct_gap_eV": 1.18, "magnetic_order": "none"}, "measured": ["Measured at an unlisted temperature: a = 7.577 Å, b = 6.666 Å, c = 13.023 Å and β = 106.68° (Luo et al., Chemistry of Materials, 2014; COD 4001921). The relaxed volume is 15.5% larger. In the measured cell, the relaxed fractional coordinates put every atom within 0.17 Å of its measured place."], "notes_on_the_results": {"notes": ["Relaxed Ga₄SnSe₇: space group Pc, 24 atoms in the primitive cell, 30.32 Å³ per atom, 4.34 g/cm³", "Neighbours: Ga1, Ga2, Ga3 and Ga4 have 4 Se at 2.45 to 2.59 Å [GaSe₄ tetrahedron, angles 101 to 121°]. Sn has 4 Se at 2.88 to 3.30 Å [SnSe₄, all to one side, with angles of 79 to 159°]. Se1, Se5 and Se7 have 2 Ga at 2.50 to 2.54 Å (101 to 104° apart) and 1 Sn at 2.88 to 3.14 Å. Se2 and Se4 have 3 Ga at 2.53 to 2.59 Å. Se3 has 2 Ga at 2.45 Å (103° apart). Se6 has 2 Ga at 2.48 and 2.50 Å (105° apart) and 1 Sn at 3.30 Å. The shortest Ga–Sn distance is 3.82 Å and Ga–Ga 3.84 Å.", "Formation energy: −0.558 eV per atom, from α-Ga (space group Cmce), grey Sn (space group Fd-3m) and trigonal Se (space group P3_121).", "Magnetism: no moments survive from a start with parallel spins.", "Band gap (vdW-DF2): 1.13 eV, indirect, from a point near k = (0.03, 0.5, −0.28) to Γ. The least direct gap is 1.18 eV, at Γ. Here k is in the reciprocal axes of the conventional cell."]}, "run_times": {"this_calculation": ["The learned potential PET-MAD, first guess at the structure, which DFT may not use (24 atoms): 11 s on 4 vCPUs (AMD EPYC).", "VASP, vdW-DF2 single point, 2 runs (24 atoms): 1.7 min (8 k-points, spin-polarised, light settings) and 3.4 min (36 k-points) on 32 vCPUs (AMD EPYC).", "The learned potential PET-OMat, finite-difference Hessian to precondition DFT's relaxation (24 atoms): 13 s on 4 vCPUs (AMD EPYC).", "VASP, vdW-DF2 relaxation (24 atoms, 8 k-points, 5 steps): 8.6 min on 32 vCPUs (AMD EPYC).", "VASP, vdW-DF2 single point with band energies (24 atoms, 12 k-points, bands at 115 k-points): 9.5 min on 32 vCPUs (AMD EPYC).", "Together these used 12 vCPU-hours."]}}